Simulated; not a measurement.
{"formula": "NH4AgWS4", "space_group": "I-4", "property": "piezoelectric response", "method": {"name": "r²SCAN+rVV10, from the Berry phases and stresses of strained cells, the Born charges and the vibrations at Γ, at 0 K, with the response to a field in r²SCAN", "program": "dft", "known_error": "In our tests of r²SCAN on three crystals like wurtzite, d₃₃ was 2 to 20% from the measured one, and a soft crystal's coefficients, or those whose electrons' and atoms' parts largely cancel, can be much further off."}, "notes": ["The values leave out spin–orbit coupling.", "The remaining notes are on the crystal's structure and ground state.", "r²SCAN+rVV10 puts Cu's and Ag's filled d levels too high, so such a compound's gap is typically 0.6 to 1.1 eV too narrow, and can close."], "structure": {"cell": {"a": 7.914, "c": 5.829}, "sites": [["Ag", "2a", 0, 0, 0], ["W", "2b", 0, 0, 0.5], ["N", "2c", 0, 0.5, 0.25], ["H", "8g", 0.0442, 0.4024, 0.3496], ["S", "8g", 0.1219, 0.7992, 0.7062]], "relaxed_in": "r²SCAN+rVV10", "starting_structure": "a calculated one from the Materials Project"}, "values": {"largest_longitudinal_e_C_per_m2": null, "largest_longitudinal_d_pC_per_N": null, "largest_shear_d_pC_per_N": null, "size_of_hydrostatic_d_pC_per_N": null, "largest_longitudinal_g_mV_m_per_N": null, "largest_thickness_coupling_k2_percent": null, "largest_shear_thickness_coupling_k2_percent": null, "largest_clamped_film_e31f_C_per_m2": null, "largest_harvesting_figure_GPa": null, "e_C_per_m2": null, "d_pC_per_N": null}, "ground_state": {"method": "r²SCAN+rVV10", "program": "dft", "energy_above_hull_meV_per_atom": 28, "magnetic_order": "none"}, "notes_on_the_results": {"notes": ["No reliable coefficients were found. A vibration at Γ is imaginary, at 160i cm⁻¹, so in r²SCAN+rVV10 the crystal would distort, unless zero-point motion or heat holds it. The response to a strain is given only at a minimum. That vibration's kinetic energy is 96% H."]}, "run_times": {"this_property": ["r²SCAN+rVV10 finite-difference Γ-point phonons with their ground state (11 atoms, 96 k-points): 57 s on 16 vCPUs (AMD EPYC).", "r²SCAN DFPT permittivity and Born charges with their ground state (11 atoms, 96 k-points, further k-points of its own for the field's response): 11 s on 16 vCPUs (AMD EPYC).", "Together these used 18 vCPU-minutes."]}}